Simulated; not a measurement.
{"formula": "AgZn2WO6", "space_group": "C2/m", "property": "relaxed structure and formation energy", "method": {"name": "r²SCAN", "program": "dft", "known_error": "On oxides and halides in our tests, it missed measured formation enthalpies by 0.07 eV per atom and volumes by 1% on average. Its competing phases and elements may have used any of our builds. Put on one zero, their energies agreed within 0.13 meV per atom in nine of ten, but about one magnetic run in fifty ended in another state."}, "notes": ["A learned potential took the relaxation's first steps, and DFT finished it. No distortion of lower symmetry was looked for, except any that an order of spins or orbitals brings, so the crystal may be unstable against one.", "The values with spin–orbit coupling rest on a further run, with no atom moved and the spins started along c. All the others leave it out.", "The hull is built from a list of measured and predicted phases of these elements, in the same method. Most of those were relaxed by a learned potential and then loosely by DFT, which in a few left the potential's cell as it was.", "In our tests the cohesive energies of 22 transition metals missed by 0.4 eV per atom on average, and a compound carries its elements' errors in proportion.", "A label such as O1 counts that element's sites, in the structure's order.", "The formation energy is relative to fcc Ag, hcp Zn, bcc W and O₂ molecules.", "The relaxed crystal is itself among the listed phases, one from the Materials Project.", "Its gap is called direct or indirect in the zone of the magnetic cell, which is twice as large as the crystal's primitive cell and folds its bands.", "r²SCAN can choose the wrong magnetic order, or give one to a crystal that really has none."], "caution": "Some of these results are doubtful; see the notes after them.", "values": {"formation_energy_eV_per_atom": -1.553, "energy_above_hull_meV_per_atom": 90, "cohesive_energy_eV_per_atom": 4.64, "band_gap_eV": 0.64, "gap_is_direct": false, "least_direct_gap_eV": 0.8, "density_g_per_cm3": 7.09, "volume_Å3_per_atom": 12.14, "magnetic_order": "antiferromagnetic", "kind_of_order_is_decided_in_this_method": true, "net_moment_μB_per_formula_unit": 0.0, "formation_energy_with_spin_orbit_eV_per_atom": -1.548, "band_gap_with_spin_orbit_eV": 0.64, "dimensions_of_bonding": 3, "is_polar": false, "nearest_neighbours_Å": {"W–O": 1.85, "Zn–O": 1.88, "Ag–O": 2.14}, "neighbours": {"Ag": "4 O at 2.14 Å [AgO₄ square, angles 78 to 102°]", "Zn": "5 O (1 at 1.88, 2 at 2.03 and 2 at 2.18 Å) [distorted ZnO₅ square pyramid]", "W": "6 O (2 at 1.85 and 4 at 1.96 Å) [WO₆ octahedron]", "O1": "1 W at 1.85 Å and 1 Zn at 1.88 Å (W–O–Zn 152°)", "O2": "1 W at 1.96 Å, 2 Zn at 2.03 and 2.18 Å and 1 Ag at 2.14 Å"}, "shortest_distances_of_other_pairs_Å": {"Ag–Zn": 3.06, "Zn–W": 3.11, "Zn–Zn": 3.21, "Ag–W": 3.68}, "lowest_mixture_of_other_formulas": [{"formula": "ZnWO4", "space_group": "P2/c", "share_of_atoms": 0.6, "formation_energy_eV_per_atom": -2.141, "structure_is_from": "the Materials Project"}, {"formula": "AgO", "space_group": "P2_1/c", "share_of_atoms": 0.2, "formation_energy_eV_per_atom": -0.156, "structure_is_from": "the Materials Project"}, {"formula": "ZnO", "space_group": "P6_3mc", "share_of_atoms": 0.2, "formation_energy_eV_per_atom": -1.636, "structure_is_from": "the Materials Project"}], "energy_above_that_mixture_meV_per_atom": 90}, "structure": {"cell": {"a": 10.207, "b": 5.415, "c": 4.979, "beta": 118.1}, "sites": [["Ag", "2a", 0, 0, 0], ["Zn", "4i", 0.2507, 0, 0.8282], ["W", "2d", 0, 0.5, 0.5], ["O", "4i", 0.3371, 0, 0.5687], ["O", "8j", 0.1002, 0.2503, 0.8169]], "relaxed_in": "r²SCAN", "before_relaxation": {"source": "a calculated one from the Materials Project", "space_group": "C2/m", "cell": {"a": 10.362, "b": 5.511, "c": 5.094, "beta": 117.56}, "sites": [["Ag", "2a", 0, 0, 0], ["Zn", "4i", 0.2522, 0, 0.8315], ["W", "2d", 0, 0.5, 0.5], ["O", "4i", 0.338, 0, 0.5722], ["O", "8j", 0.101, 0.2507, 0.815]]}}, "notes_on_the_results": {"notes": ["Through its 4 O, Ag shares edges with 2 Zn, and corners with 4 Zn and 4 W. Through its 5 O, Zn shares edges with 1 Ag, 2 Zn and 1 W, and corners with 2 Ag and 3 W. Through its 6 O, W shares edges with 2 Zn, and corners with 4 Ag and 6 Zn.", "Learned potentials relaxed some other structures of this formula and put them higher, and DFT didn't calculate them, so one may still be lower. The nearest is in space group P2_1/c, and is estimated to lie about 15 meV per atom higher.", "Without a U, the gap in r²SCAN of a compound with moments on an open d shell can be several times too narrow."]}, "run_times": {"relaxation_and_ground_state": ["The learned potential PET-MAD, first guess at the structure, which DFT may not use (10 atoms): 13 s on 4 vCPUs (AMD EPYC).", "r²SCAN single point, 6 runs (10 atoms): from 10 s (72 k-points, spin-polarised) to 24 s (6×6×6 k-mesh, spin-polarised, light settings) on 4 vCPUs (AMD EPYC), summing to 96 s.", "r²SCAN single point, 8 runs (spin-polarised): from 7 s (20 atoms, 81 k-points, light settings) to 27 s (20 atoms, 192 k-points) on 16 vCPUs (AMD EPYC), summing to 95 s.", "r²SCAN relaxation (10 atoms, 144 k-points, spin-polarised, 6 steps): 11 s on 16 vCPUs (AMD EPYC).", "r²SCAN single point with band energies, 4 runs (20 atoms, spin-polarised): from 14 s (60 k-points, bands at 16 k-points) to 57 s (192 k-points, bands at 305 k-points) on 16 vCPUs (AMD EPYC), summing to 2.0 min.", "r²SCAN+SOC single point with band energies (20 atoms, 60 k-points, bands at 16 k-points): 44 s on 16 vCPUs (AMD EPYC).", "Together these used 80 vCPU-minutes."]}}